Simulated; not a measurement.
{"formula": "C12H20N2O6", "space_group": "P-1", "property": "orbital make-up of the electronic states", "method": {"name": "r²SCAN+rVV10, with Löwdin's projections of the states", "program": "our DFT code", "known_error": "In our tests on 61 crystals, our DFT code and VASP agreed within 0.05 eV on a centre and 1 point on a share nine times in ten, but another choice of orbitals often changes a share by 10 to 60% of itself, and typically moves a centre by 0.1 eV, or by 0.3 for an early metal's d and 0.7 for a metal's p."}, "notes": ["Our DFT code projects the states on free atoms' orbitals, made orthogonal by Löwdin's method, and our own script averages over energy, so counts and shares are approximate.", "A shell's centre is the mean energy of the middle 80% of its filled states, over all its element's atoms, and its marks are the means around their 10% and 90% points. Its count includes its share of the bonds, so a formally empty shell has one too.", "What a shell has below the lowest energy that is counted, as in the 2s bands of N, O and F, is left out, so its count can be short.", "Energies are from the valence-band top, and states are counted down to −12 eV. A shell may have gaps between its marks, so its centre is a mean and needn't be a level. Weight in a distant band can pull a mark far out, and the centre too.", "The shares of the highest filled and the lowest empty state are means over any states that are degenerate with them. Those within 0.3 eV can differ, since a flatter band nearby can outweigh that state.", "The rest of the states lies in shells that aren't named, such as most elements' outer s, or in no orbital, as between the atoms.", "The remaining notes are on the crystal's structure and ground state.", "In a crystal of molecules, the gap in r²SCAN+rVV10 was typically 35 to 45% narrower than by G₀W₀ in our tests."], "values": {"filled_shells": {"C 2p": {"electrons_per_atom": 2.6, "centre_eV": -4.55, "lower_mark_eV": -7.9, "upper_mark_eV": -2.1}, "H 1s": {"electrons_per_atom": 0.6, "centre_eV": -4.94, "lower_mark_eV": -9.3, "upper_mark_eV": -1.7}, "O 2p": {"electrons_per_atom": 4.7, "centre_eV": -3.27, "lower_mark_eV": -7.3, "upper_mark_eV": -0.5}, "N 2p": {"electrons_per_atom": 3.6, "centre_eV": -4.81, "lower_mark_eV": -9.3, "upper_mark_eV": -0.3}}, "shares_within_0.3_eV_of_the_valence_band_top_percent": {"O 2p": 50, "N 2p": 29, "C 2p": 11, "H 1s": 9, "the rest": 2}, "shares_within_0.3_eV_of_the_conduction_band_bottom_percent": {"C 2p": 47, "O 2p": 20, "H 1s": 14, "N 2p": 10, "the rest": 9}, "shares_of_the_highest_filled_state_percent": {"N 2p": 42, "O 2p": 33, "C 2p": 12, "H 1s": 12, "the rest": 1}, "shares_of_the_lowest_empty_state_percent": {"C 2p": 46, "O 2p": 17, "H 1s": 16, "N 2p": 11, "the rest": 10}}, "structure": {"cell": {"a": 5.677, "b": 6.339, "c": 9.747, "alpha": 77.91, "beta": 79.32, "gamma": 70.65}, "sites": [["C", "2i", 0.0186, 0.3382, 0.2438], ["C", "2i", 0.0377, 0.8243, 0.8333], ["C", "2i", 0.1545, 0.1554, 0.0318], ["C", "2i", 0.2276, 0.411, 0.1483], ["C", "2i", 0.4168, 0.924, 0.5129], ["C", "2i", 0.4197, 0.8283, 0.3835], ["H", "2i", 0.0193, 0.9899, 0.7689], ["H", "2i", 0.067, 0.196, 0.9352], ["H", "2i", 0.0772, 0.2627, 0.3483], ["H", "2i", 0.1413, 0.5107, 0.7406], ["H", "2i", 0.2296, 0.7587, 0.8598], ["H", "2i", 0.222, 0.0154, 0.5485], ["H", "2i", 0.2885, -0.0143, 0.0345], ["H", "2i", 0.2833, 0.6382, 0.3152], ["H", "2i", 0.421, 0.3501, 0.9534], ["H", "2i", 0.473, 0.7822, 0.5984], ["O", "2i", 0.2696, 0.6988, 0.4057], ["O", "2i", 0.3308, 0.5444, 0.1721], ["O", "2i", 0.4563, 0.134, 0.7297], ["N", "2i", 0.2853, 0.3172, 0.0323]], "relaxed_in": "r²SCAN+rVV10", "starting_structure": "a measured one from the Crystallography Open Database"}, "ground_state": {"method": "r²SCAN+rVV10", "program": "our DFT code", "energy_above_hull_meV_per_atom": 111, "magnetic_order": "none"}, "notes_on_the_results": {"notes": ["The remaining notes are on the crystal's structure and ground state.", "Its volume ends 7% smaller than in the measured structure from which it began. The calculation leaves out thermal and zero-point expansion."]}, "run_times": {"this_property": ["Our DFT code, r²SCAN+rVV10 single point with density of states (40 atoms, 75 k-points, 660-point k-mesh for the density of states): 83 s on 16 vCPUs (AMD EPYC)."]}}